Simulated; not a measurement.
{"formula": "Ba6Sr2RhAu", "space_group": "Fm-3m", "property": "optical response and colour of a metal", "method": {"name": "r²SCAN", "program": "dft", "known_error": "In our tests on 21 metals, its reflectance near 633 nm missed the measured one by 4 percentage points in the median, but by 19 to 28 in copper, TiN and AuAl₂, and in an earlier test by 38 in VN."}, "notes": ["The spectrum is that of independent particles, without local fields or spin–orbit coupling. The free electrons' damping isn't calculated, but taken as 0.1 eV. The transitions between bands are smeared by 0.1 eV, and their lifetimes, which would smooth peaks and dips, are left out.", "A reflectance is a flat surface's at normal incidence, and the colour is that of its mirror reflection in daylight. They and ε are means over polarisations. The film is free-standing and has that mean ε, and the sunlight is AM1.5G. The sphere is far smaller than the wavelength, and a value for a range is a mean over photon energy. The dip is the lowest clear local minimum from 390 to 750 nm, and its place is only rough.", "The lowest plasmon is taken as the first energy at which ε₁ rises through zero with an ε₂ under 2, or under 5 if that zero is sharp. The strongest peak of energy loss can lie far higher."], "structure": {"cell": {"a": 12.793}, "sites": [["Ba", "24e", 0.2408, 0, 0], ["Sr", "8c", 0.25, 0.25, 0.25], ["Rh", "4a", 0, 0, 0], ["Au", "4b", 0.5, 0.5, 0.5]], "relaxed_in": "r²SCAN", "starting_structure": "a calculated one from the Alexandria database"}, "values": {"unscreened_plasma_energy_of_free_electrons_eV": 2.32, "lowest_plasmon_eV": 4.31, "interband_onset_eV": null, "width_of_clear_window_above_plasmon_eV": 0.0, "reflectance_percent": {"450 nm": 44, "550 nm": 48, "633 nm": 56, "650 nm": 57}, "permittivity_at_633_nm": {"ε1": -5.2, "ε2": 8.7}, "dip_in_reflectance": {"wavelength_nm": 460, "reflectance_percent": 43}, "interband_ε2": {"0.5 eV": 36, "0.75 eV": 34, "1 eV": 23, "1.25 eV": 21, "1.5 eV": 13, "2 eV": 8.1, "3 eV": 5.4, "5 eV": 2.0}, "plasmonic_quality_−ε1/ε2_at_633_nm": 0.59, "colour_CIELAB": {"L*": 76, "a*": 3, "b*": 3, "C*": 5}, "sunlight_absorbed_by_an_opaque_piece_percent": 45, "daylight_through_a_10_nm_film_percent": 48, "absorption_of_a_small_sphere_in_water_um2_per_um3": {"400 to 700 nm": 38, "700 to 1350 nm": 9.0}, "mean_interband_ε2_from_800_to_2500_nm": 25}, "ground_state": {"method": "r²SCAN", "program": "dft", "energy_above_hull_meV_per_atom": 35, "magnetic_order": "none"}, "notes_on_the_results": {"notes": ["The mean ε₁ first rises through zero at 0.53 eV, but with an ε₂ of 39 that is too damped to count as a plasmon. The lowest zero that is sharp, or has little loss, is the plasmon at 4.31 eV.", "Up to 8 eV, the mean ε₂ of the transitions between bands has local peaks of 2.9 at 5.5 eV and 1.8 at 6.4 eV. It is already over 1 at 0.3 eV, the lowest energy that is looked at, so no onset is given. It is over 1 at the plasmon, so no clear window, in which it would stay under 1, opens there.", "Between 0.5 and 5 eV, a small sphere of it in water absorbs with its most prominent peak at 3.52 eV, where its cross-section for each volume is 129 μm² per μm³ and ε is −2.4 + 2.4i. The sphere's plasmon needs ε₁ near −3.5 and a small ε₂."]}, "run_times": {"this_property": ["r²SCAN single point with independent-particle optics (10 atoms, 5×5×5 k-mesh, 238 bands, k·p interpolation between the k-points): 1.7 min on 4 vCPUs (AMD EPYC)."]}}